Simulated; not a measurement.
{"formula": "Cs2TlV3F12", "space_group": "P-1", "property": "band gap", "method": {"name": "HSE06, without phonons or spin–orbit coupling, but for the values that name the coupling", "program": "dft", "known_error": "In our tests on 44 magnetic insulators of 3d metals, HSE06 missed the measured gap, mostly an edge of absorption, by 0.7 eV on average, and was usually too wide."}, "notes": ["The least direct gap is taken within one spin.", "Excitations within a partly filled d shell can absorb light far below this gap.", "That is with the moments along c, and is only an estimate, since a magnet's band edges may be other states in the two methods.", "Coordinates of k are in the reciprocal axes of the conventional cell.", "The remaining notes are on the crystal's structure and ground state.", "The crystal's structure is within 0.1 Å of space group C2/m.", "r²SCAN+U can choose the wrong magnetic order, or give one to a crystal that really has none.", "With a U, an order of the d orbitals can distort a crystal far more than it really does."], "caution": "The crystal's structure or ground state is in some doubt; see the notes after the results.", "values": {"band_gap_eV": 3.24, "gap_type": "indirect", "valence_top_at": "zone-boundary point k = (0.5, 0, 0)", "conduction_bottom_at": "zone-boundary point k = (0, 0.5, 0)", "least_direct_gap_eV": 3.28, "least_direct_gap_at": "Γ", "band_gap_with_spin_orbit_eV": 3.24, "sizes_of_the_largest_moments_within_atomic_spheres_μB": {"V": 1.52}}, "structure": {"cell": {"a": 7.486, "b": 7.487, "c": 7.487, "alpha": 62.72, "beta": 60.27, "gamma": 62.75}, "sites": [["Cs", "2i", 0.3681, 0.8485, 0.3719], ["Tl", "1a", 0, 0, 0], ["V", "1c", 0, 0.5, 0], ["V", "1e", 0.5, 0.5, 0], ["V", "1g", 0, 0.5, 0.5], ["F", "2i", 0.0548, 0.2082, 0.5704], ["F", "2i", 0.103, 0.4431, 0.7301], ["F", "2i", 0.1158, 0.2127, 0.1252], ["F", "2i", 0.2804, 0.5551, 0.898], ["F", "2i", 0.297, 0.4763, 0.307], ["F", "2i", 0.4299, 0.7916, 0.9456]], "relaxed_in": "r²SCAN+U (U = 1 eV on V)", "starting_structure": "a calculated one from the Alexandria database"}, "ground_state": {"method": "r²SCAN+U", "program": "dft", "energy_above_hull_meV_per_atom": 0, "band_gap_eV": 1.65, "band_gap_with_spin_orbit_eV": 1.65, "magnetic_order": "ferromagnetic", "kind_of_order_is_decided_in_this_method": false}, "notes_on_the_results": {"notes": ["Both edges belong to the majority spin.", "Spin–orbit coupling doesn't change the gap in r²SCAN+U on this structure, and so is taken not to change HSE06's.", "The remaining notes are on the crystal's structure and ground state.", "The crystal's relaxation began in space group R-3m with 18 atoms in the primitive cell, and didn't keep that symmetry.", "The magnetic order is undecided, since an order that lay near or below parallel spins in rougher runs has no final run on this structure."]}, "run_times": {"this_property": ["HSE06 single point with band energies (18 atoms, 3×3×3 k-mesh, bands at 8 k-points, spin-polarised): 67 s on 16 vCPUs (AMD EPYC)."]}}